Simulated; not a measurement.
{"defect": "F in place of N", "passivant": "H", "place": "0.4 Å into the GaN from interface 1, the Ga face, (0001), of GaN under Al₂O₃", "stack": "Al₂O₃ on GaN(0001)", "series": ["H beside F on the N site of GaN in a stack of Al₂O₃ on GaN(0001), by its depth at interface 1, the Ga face, (0001), of GaN under Al₂O₃"], "model": "The clean cell has 285 atoms and is 11.5 × 11.5 Å in the plane. It repeats 13 Å of GaN and 11 Å of amorphous Al₂O₃, with no vacuum. The cell is a periodic stack of 13 Å of GaN(0001), at its own r²SCAN lattice in the plane, and 11 Å of amorphous Al₂O₃, of about 3.2 g/cm³. The channel's two faces have 14 Ga–O, 12 N–Al, 3 N–H and 1 Ga–H bonds. The film has just enough oxygen to close every shell. The learned potentials NEP89 and PET-MAD melted the film and cooled it over about 110 ps, with restraints that kept the faces' chosen bonds, the layers and a small dipole, and hindered its crystallising. It was chosen from several such quenches for a clean gap and a weak field in the channel, in r²SCAN. r²SCAN made and undid 24 defects in it, to let it settle, and relaxed its atoms and its period. A real interface has many local structures, and this is only one model. The disorder of so small a cell leaves a built-in field of about 0.9 V/nm in the film, in HSE06, which shifts its levels with depth. The Al₂O₃ has partly ordered, following the crystal, with its O in five planes, so it is no true glass, though its band edges are taken as the glass's.", "method": "Plane-wave PAW DFT in our DFT code, with waves that fade out about a cutoff of 510 eV and end at 561, the one k-point (¼, ¼, ¼) and 0.01 eV of Gaussian smearing. The meta-GGA r²SCAN and the screened hybrid HSE06 each relaxed all the atoms, at a fixed lattice. The learned potential PET-MAD, which knows no charge, relaxed 52 starts of the bare defect and 86 with the passivant, and proposed their forms. Rough neutral single points, and then the relaxed states' orbitals, suggested which charges could be stable with the Fermi level between about -0.4 and 4.8 eV on HSE06's scale below. No charge past ±4 was tried, nor past ±2 in a cell that differs from the clean one only by an O atom or an added H. r²SCAN relaxed the likeliest forms, and any that were built by rule, with the charge +2, +1, 0, −1 or −2 when bare and +3, +2, +1, 0 or −1 with the passivant. In each charge that the bare defect or the passivated one held, it also relaxed any new form among the lowest two that another learned potential found from those forms and 32 or more distortions. For the bare and the passivated defect that search had two rounds, whose starts and forms are counted together, repeats included. The second had more and other distortions, and handed up to twice as many forms to r²SCAN. Since the first binding energies suggested that the two cells had settled differently, each was then also started from the other's stable states, with the passivant taken out or put in as ions. At the last, the search also started from lower forms that another search, or a reaction's path, had reached with the same atoms. At the last, one or more charges were also relaxed from the next charge's atoms. HSE06 relaxed the lowest of them, and further starts. Each charge's lowest state was then solved again with a free spin and a search for lower electronic states. A charge counts only if it stays at the defect, and its periodic images are removed by this study's own solution of Komsa and Pasquarello's model for layered dielectrics. The single points are only of the charges that HSE06 holds. So small a cell can't show a shallow level. A layer's band edges are calculated apart, in the same functional on a k-mesh, and lined up by the potential at its inner atoms. They are the bulk material's, and lack a thin layer's confinement, though a monolayer's are those of the lone sheet. A crystal's have r²SCAN's shift from spin–orbit coupling, which nothing else has, and a glass's lie in the tails of its bands. No energy has vibrations or temperature.", "known_errors": "Against 10 measured activation energies of H₂'s reaction with dangling bonds and of the H's loss, with zero-point terms, HSE06 was 0.35 eV off on average (16% of their size). That missed our marks, but beat predicting no change between like cases. The others' mean misses were: HISS 0.36 eV (17%), r²SCAN 0.39 eV (18%). At the Si and Ge of a channel, its barriers counted from H₂ in the gas were on average 0.33 eV too low (21%), and its energies to free an H atom 0.48 eV too high (18%). Some of the measured barriers count from H₂ dissolved in the oxide, which could move that first error by 0.1 eV (6%) either way. Those are all in Si, SiGe, SiC or SiO₂, and no other material's, passivant's or step's energy was checked. r²SCAN's anharmonic X–H stretches were on average 2.6% from 12 measured ones, some of them on free surfaces. That failed our check, as it did no better between like cases than predicting no change. Against 10 measured levels of dangling bonds at Si and SiC under SiO₂, HSE06 was 0.58 eV off on average (28% of the gap). That failed our check, as it did no better between like cases than predicting no change. On Si its +1/0 levels were on average 0.31 eV too low (28%), and its 0/−1 levels 0.13 eV too high (12%). On SiC those of a C adatom over a second-layer C, which may not be the measured centre, were 2.01 eV too high (62%). On the hollow site, which was tried afterwards, its +1/0 level was 0.43 eV too low (13%), and its 0/−1 level 0.92 eV too high (28%). Against 46 measured levels of main-group defects in bulk crystals, placed in the middle of such stacks' channels, HSE06 gave a value for 43, and was 0.13 eV off on average (7% of the gap). That missed our marks, but beat predicting no change between like cases. Against 24 measured levels of transition metals placed likewise, HSE06 was 0.18 eV off on average (13% of the gap). That passed our check. Against 9 measured levels in insulators, which are less surely assigned, HSE06 gave a value for 7, and was 0.54 eV off on average (8% of the insulator's calculated gap), mostly too low. That missed our marks, but beat predicting no change between like cases. Against 36 measured valence offsets at insulators, HSE06 was 0.73 eV off on average (36% of their size), mostly too low. That missed our marks, but beat predicting no change between like cases. HSE06's isotropic hyperfine couplings were a median of 22% from 9 measured ones. That missed our marks, but beat predicting no change between like cases. This stack's HSE06 barrier for holes from GaN into amorphous Al₂O₃, at its (0001) face, is 0.65 eV (60%) under the median of 5 laboratories' measurements, which span 1.4 eV. This stack's HSE06 barrier for holes from GaN into amorphous Al₂O₃, at its (000-1) face, is 0.56 eV (28%) under one laboratory's measurement. This stack's HSE06 barrier for electrons from GaN into amorphous Al₂O₃, at its (0001) face, is 0.40 eV (18%) under one laboratory's measurement. A 4×4 k-mesh moved r²SCAN's formation energies of seven defects by up to 0.03 eV (about 1%) in a stack on Si that is 12 Å wide, and a Si vacancy's by 0.18 eV (about 5%) in one of 11 Å. The search for forms had one round unless the method says two, and it can miss a lower one, above all in a glass. After one round, a harder search put some charge over 0.1 eV lower in r²SCAN in 18 of 70 random defects, by 0.55 eV on average (19% of those formation energies) and up to 1.3. After two, a third round did so in 8 of 50 others, by 0.47 eV on average (23% of those formation energies) and up to 1.0. A state with fewer than two unpaired electrons had our DFT code's light search for lower electronic states, and its standard one lowered none of 180 such states. In 139 defects, VASP's r²SCAN levels on the same structures differed by 0.02 eV on average (0.8% of the first layer's HSE06 gap). In 73 cases drawn at random, a wider search from another seed found a passivated form over 0.1 eV lower in r²SCAN for 21, by up to 3.44 eV (74% of its binding energy). In 69 cases, VASP's r²SCAN binding energy on the same structures differed by 0.03 eV on average (0.5%).", "notes": ["The lone interstitial: In HSE06's charge +1 it brings the new bonds N14–Ga59 and N74–H286. In HSE06's charge −1 it brings the new bonds Ga46–H286, Ga48–H286 and Ga58–H286.", "At a level outside the gap of GaN, one of the two charges would in time give its carrier to those bands. It stays at the defect here, since this thin cell's gap is wider or its own atoms hold it.", "Bare: In HSE06 these atoms have left their sites in the clean stack, by up to 2.5 Å: in charge 0, −1 and −2, F286. The energies and levels of such a charge include that rearrangement.", "With the passivant: In HSE06 these atoms have left their sites in the clean stack, by up to 2.3 Å: in charge 0 and −1, F286. The energies and levels of such a charge include that rearrangement.", "With the passivant: In charge +3 it lies 0.7 Å into the amorphous Al₂O₃ from interface 1, the Ga face, (0001), of GaN under Al₂O₃.", "With the passivant: In charge +2 it lies 0.9 Å into the amorphous Al₂O₃ from interface 1, the Ga face, (0001), of GaN under Al₂O₃."], "conventions": "Edges, levels and orbitals count from each functional's own valence edge of GaN, where that layer comes nearest to the bare defect, though a lone interstitial inside that layer counts from the edge at its own place. A built-in field makes that edge vary with depth, which moves any energy that changes the charge. A binding energy is what it takes to remove the passivant, and a reaction energy is negative where passivation gives energy off. An energy at an edge or at mid-gap has the Fermi level there in GaN, and each defect in its lowest held charge. Atoms keep their numbers in the clean stack, added ones follow those, and z runs across the layers. Each near atom is at its periodic image nearest the defect, so a bond may cross the cell's edge. An IAO charge is an atom's charge in our DFT code's intrinsic atomic orbitals.", "band_edges_eV": {"HSE06": {"GaN": {"valence": 0.0, "conduction": 3.21}, "amorphous Al₂O₃": {"valence": -0.42, "conduction": 5.02}}, "HISS": {"GaN": {"valence": 0.0, "conduction": 4.06}, "amorphous Al₂O₃": {"valence": -0.66, "conduction": 5.85}}, "TASK": {"GaN": {"valence": 0.0, "conduction": 3.11}, "amorphous Al₂O₃": {"valence": -0.27, "conduction": 5.85}}, "r²SCAN": {"GaN": {"valence": 0.0, "conduction": 2.36}, "amorphous Al₂O₃": {"valence": -0.15, "conduction": 4.22}}, "G₀W₀ from HSE06, in the bulk crystal, on HSE06's scale, with no like correction to the defect's levels": {"known_error": "G₀W₀'s edges aren't shown to be better than the hybrids'. It has no vertex terms or vibrations, its gap of Si is 1.41 eV, or 26% over the 1.12 measured at room temperature, and a start from r²SCAN made seven crystals' gaps 6 to 15% narrower.", "GaN": {"valence": -0.8, "conduction": 3.11}}}, "binding_energy_eV": {"against a free H atom": {"with both in charge +2": {"HSE06": 1.61, "HISS": 1.53, "r²SCAN": 1.66}, "with both in charge +1": {"HSE06": 2.9, "HISS": 3.06, "r²SCAN": 2.97}, "with both in charge 0": {"HSE06": 1.17, "HISS": 1.19, "r²SCAN": 1.35}, "with both in charge −1": {"HSE06": 2.76, "HISS": 2.9, "r²SCAN": 2.83}, "at the valence edge": {"HSE06": 4.04, "HISS": 4.46, "r²SCAN": 3.47}, "at mid-gap": {"HSE06": 2.43, "HISS": 2.43, "r²SCAN": 2.29}, "at the conduction edge": {"HSE06": 2.27, "HISS": 2.37, "r²SCAN": 2.21}}, "against interstitial H, as found at one place 5.1 Å into the GaN": {"at the conduction edge, where HSE06 gives that the charge −1": {"HSE06": 1.73, "r²SCAN": 1.83}}}, "reaction_energy_at_mid-gap_eV": {"exchanging atoms with H₂ molecules": {"r²SCAN": 0.04}}, "effect on the gap of GaN": {"bare, it has a deep level in the gap; with the passivant, it has a deep level in the gap": ["HSE06", "HISS", "TASK", "r²SCAN"]}, "lowest_held_charges_as_the_Fermi_level_rises_through_that_gap": {"bare": {"HSE06": ["+2", "0"], "HISS": ["+2", "0", "−2"], "TASK": ["+2", "0", "−2"], "r²SCAN": ["+2", "0"]}, "passivated": {"HSE06": ["+3", "+1", "−1"], "HISS": ["+3", "+1", "−1"], "TASK": ["+3", "+1", "−1"], "r²SCAN": ["+3", "+1", "−1"]}}, "charge_transition_levels_eV": {"bare": {"+2/+1, which are never the lowest together in HSE06": {"HSE06": 2.59, "HISS": 3.09, "TASK": 2.4, "r²SCAN": 1.98}, "+2/0": {"HSE06": 2.2, "HISS": 2.66, "TASK": 1.88, "r²SCAN": 1.61}, "+1/0, which are never the lowest together in HSE06": {"HSE06": 1.8, "HISS": 2.24, "TASK": 1.37, "r²SCAN": 1.25}, "0/−1, which are never the lowest together in HSE06": {"HSE06": 3.7, "HISS": 4.38, "TASK": 3.27, "r²SCAN": 2.98}, "0/−2": {"HSE06": 3.35, "HISS": 3.95, "TASK": 2.95, "r²SCAN": 2.7}, "−1/−2, which are never the lowest together in HSE06": {"HSE06": 3.0, "HISS": 3.52, "TASK": 2.63, "r²SCAN": 2.43}}, "passivated": {"+3/+2, which are never the lowest together in HSE06": {"HSE06": 2.43, "HISS": 2.93, "TASK": 2.22, "r²SCAN": 1.81}, "+3/+1": {"HSE06": 1.86, "HISS": 2.24, "TASK": 1.44, "r²SCAN": 1.24}, "+2/+1, which are never the lowest together in HSE06": {"HSE06": 1.3, "HISS": 1.56, "TASK": 0.67, "r²SCAN": 0.67}, "+1/0, which are never the lowest together in HSE06": {"HSE06": 3.53, "HISS": 4.11, "TASK": 3.2, "r²SCAN": 2.86}, "+1/−1": {"HSE06": 2.82, "HISS": 3.39, "TASK": 2.38, "r²SCAN": 2.18}, "0/−1, which are never the lowest together in HSE06": {"HSE06": 2.11, "HISS": 2.67, "TASK": 1.55, "r²SCAN": 1.5}}}, "agreement_of_the_functionals": {"spread_of_the_binding_energy_at_mid-gap": "0.14 eV, or 6% of HSE06's binding energy", "all_give_the_reaction_with_the_elements_one_sign": false}, "bare_at_mid-gap_in_HSE06": [{"charge": "+2", "net_spin_moment_mu_B": 0, "atoms": [{"atom": "F286", "bonds_angstrom": {"Ga138": 2.061, "Ga142": 2.162}, "bond_angles_degrees": [121.4], "iao_charge": -0.45}], "new_bonds_angstrom": {"Ga138–F286": 2.06, "Ga142–F286": 2.16}, "largest_move_of_a_host_atom_angstrom": {"within 5 Å": 0.41, "beyond": 0.14}, "included_correction_for_periodic_images_eV": 0.42}], "passivated_in_HSE06": [{"charge": "+3", "net_spin_moment_mu_B": 0, "atoms": [{"atom": "F286", "bonds_angstrom": {"Ga138": 2.068, "Ga142": 2.137}, "bond_angles_degrees": [122.3], "iao_charge": -0.44}, {"atom": "H287", "bonds_angstrom": {"O278": 0.968}, "iao_charge": 0.41}, {"atom": "Al228", "bonds_angstrom": {"O171": 1.748, "O158": 1.847, "O162": 1.911, "O155": 1.947, "O212": 2.138}, "iao_charge": 1.3, "iao_charge_in_the_clean_stack": 1.34}, {"atom": "O278", "bonds_angstrom": {"H287": 0.968, "Al218": 1.828, "Al200": 1.994}, "bond_angles_degrees": [99.7, 105.2, 122.0], "iao_charge": -0.73, "iao_charge_in_the_clean_stack": -0.91}], "new_bonds_angstrom": {"Ga138–F286": 2.07, "Ga142–F286": 2.14, "O155–Al228": 1.95, "O278–H287": 0.97}, "broken_bonds_angstrom": {"Al228–O278": 2.32}, "largest_move_of_a_host_atom_angstrom": {"within 5 Å": 0.53, "beyond": 0.09}, "included_correction_for_periodic_images_eV": 0.89, "near_atoms_angstrom": {"F286": [-0.18, 0.47, -0.22], "Ga138": [-0.75, -1.5, 0.07], "Ga142": [1.81, 1.15, 0.15], "O153": [-0.81, -1.46, 1.87], "Ga139": [-1.77, 1.91, 0.45], "N123": [0.7, -2.53, -0.48], "Ga109": [-0.23, 0.53, -2.84], "N128": [2.88, -0.21, -0.55], "O157": [1.98, 1.03, 1.94], "O154": [-1.65, 1.32, 2.21], "N133": [-2.53, -1.77, -0.43], "Ga141": [2.48, -1.97, 0.11], "Al276": [-1.06, -0.15, 3.02], "N93": [-0.69, -1.28, -3.01], "N97": [1.55, 1.06, -3.08], "Al214": [2.17, -0.45, 2.95], "O206": [0.56, -0.32, 3.77], "N94": [-1.58, 1.8, -3.05], "H287": [1.33, 2.52, 3.7], "Al200": [3.44, 1.94, 2.83], "O158": [0.63, 4.35, 2.09], "O162": [3.34, 3.57, 1.93], "O278": [2.16, 2.9, 4.02], "Al228": [2.25, 4.87, 2.8], "O155": [3.03, -4.85, 2.0], "Al218": [2.15, 2.65, 5.83], "O212": [1.25, -5.76, 4.14], "O171": [3.27, 5.32, 4.14]}}, {"charge": "+2", "net_spin_moment_mu_B": 1, "atoms": [{"atom": "F286", "bonds_angstrom": {"Ga142": 1.954, "Ga139": 2.023}, "bond_angles_degrees": [132.8], "iao_charge": -0.43}, {"atom": "H287", "bonds_angstrom": {"O278": 0.968}, "iao_charge": 0.41}, {"atom": "Ga109", "bonds_angstrom": {"N93": 1.921, "N94": 1.922, "N97": 1.935}, "bond_angles_degrees": [109.7, 114.0, 115.2], "iao_charge": 0.69, "iao_charge_in_the_clean_stack": 0.85}, {"atom": "Al228", "bonds_angstrom": {"O171": 1.747, "O158": 1.843, "O162": 1.894, "O155": 1.932, "O212": 2.203}, "iao_charge": 1.31, "iao_charge_in_the_clean_stack": 1.34}, {"atom": "O278", "bonds_angstrom": {"H287": 0.968, "Al218": 1.818, "Al200": 1.992}, "bond_angles_degrees": [99.2, 105.8, 122.5], "iao_charge": -0.73, "iao_charge_in_the_clean_stack": -0.91}], "new_bonds_angstrom": {"Ga139–F286": 2.02, "Ga142–F286": 1.95, "O155–Al228": 1.93, "O278–H287": 0.97}, "broken_bonds_angstrom": {"Al228–O278": 2.35}, "largest_move_of_a_host_atom_angstrom": {"within 5 Å": 0.55, "beyond": 0.09}, "hirshfeld_spins": {"Ga109": 0.26, "Ga138": 0.18, "N93": 0.09, "F286": 0.08}, "hyperfine_couplings_MHz": [{"atom": "F286", "isotope": "F-19", "isotropic": 1187.0, "principal_values": [1082.0, 1090.2, 1388.9]}, {"atom": "Ga109", "isotope": "Ga-69", "isotropic": 740.8, "principal_values": [670.0, 671.4, 881.0]}, {"atom": "Ga138", "isotope": "Ga-69", "isotropic": 675.6, "principal_values": [630.4, 633.4, 763.0]}, {"atom": "N93", "isotope": "N-14", "isotropic": 28.3, "principal_values": [23.6, 23.7, 37.5]}], "localised_orbitals": [{"eV": 1.08, "spin": "up", "filling": 1.0, "share_on_the_near_atoms": 0.54, "largest_shares": {"Ga109": 0.23, "Ga138": 0.15, "F286": 0.12, "N93": 0.09}}, {"eV": 2.58, "spin": "down", "filling": 0.0, "share_on_the_near_atoms": 0.51, "largest_shares": {"Ga109": 0.19, "Ga138": 0.15, "F286": 0.11, "N93": 0.07}}], "included_correction_for_periodic_images_eV": 0.44}, {"charge": "+1", "net_spin_moment_mu_B": 0, "atoms": [{"atom": "F286", "bonds_angstrom": {"Ga142": 1.905, "Ga139": 1.965}, "bond_angles_degrees": [142.7], "iao_charge": -0.46}, {"atom": "H287", "bonds_angstrom": {"Ga109": 1.697, "Ga138": 1.71}, "bond_angles_degrees": [141.8], "iao_charge": -0.16}], "new_bonds_angstrom": {"Ga109–H287": 1.7, "Ga138–H287": 1.71, "Ga139–F286": 1.97, "Ga142–F286": 1.9}, "largest_move_of_a_host_atom_angstrom": {"within 5 Å": 0.39}, "included_correction_for_periodic_images_eV": 0.11}, {"charge": "0", "net_spin_moment_mu_B": 1, "atoms": [{"atom": "F286", "bonds_angstrom": {"Ga142": 1.965, "Ga138": 1.975}, "bond_angles_degrees": [131.5], "iao_charge": -0.46}, {"atom": "H287", "bonds_angstrom": {"Ga109": 1.641, "Ga138": 1.937}, "bond_angles_degrees": [134.5], "iao_charge": -0.15}, {"atom": "Ga139", "bonds_angstrom": {"O154": 1.967, "N125": 1.988, "N134": 1.999}, "bond_angles_degrees": [102.4, 105.4, 132.0], "iao_charge": 0.69, "iao_charge_in_the_clean_stack": 0.94}, {"atom": "Al196", "bonds_angstrom": {"O153": 1.767, "O181": 1.799, "O163": 1.835, "O152": 1.849}, "bond_angles_degrees": [84.3, 96.4, 100.5, 110.6, 117.3, 137.8], "iao_charge": 1.34, "iao_charge_in_the_clean_stack": 1.33}, {"atom": "O234", "bonds_angstrom": {"Al209": 1.772, "Al276": 1.805, "Al189": 1.858}, "bond_angles_degrees": [96.8, 119.1, 123.6], "iao_charge": -0.89, "iao_charge_in_the_clean_stack": -0.86}], "new_bonds_angstrom": {"Ga109–H287": 1.64, "Ga138–F286": 1.98, "Ga138–H287": 1.94, "Ga142–F286": 1.97, "O155–Al213": 2.22, "Al178–O217": 2.15}, "broken_bonds_angstrom": {"Al196–O234": 2.45}, "largest_move_of_a_host_atom_angstrom": {"within 5 Å": 0.33, "beyond": 0.24}, "hirshfeld_spins": {"Ga139": 0.34, "N125": 0.11, "Ga142": 0.1, "O154": 0.07}, "hyperfine_couplings_MHz": [{"atom": "Ga139", "isotope": "Ga-69", "isotropic": 2698.0, "principal_values": [2625.3, 2629.1, 2839.7]}, {"atom": "F286", "isotope": "F-19", "isotropic": 314.8, "principal_values": [251.6, 258.0, 434.9]}, {"atom": "Ga142", "isotope": "Ga-69", "isotropic": 214.1, "principal_values": [198.7, 199.8, 243.9]}, {"atom": "O154", "isotope": "O-17", "isotropic": -81.0, "principal_values": [-103.9, -69.9, -69.3]}], "localised_orbitals": [{"eV": 2.24, "spin": "up", "filling": 1.0, "share_on_the_near_atoms": 0.69, "largest_shares": {"Ga139": 0.31, "N125": 0.11, "H287": 0.11, "O154": 0.07}}], "included_correction_for_periodic_images_eV": 0.0}, {"charge": "−1", "net_spin_moment_mu_B": 0, "atoms": [{"atom": "F286", "bonds_angstrom": {"Al214": 1.928, "Ga142": 2.142, "Ga141": 2.199}, "bond_angles_degrees": [94.1, 94.4, 95.5], "iao_charge": -0.48}, {"atom": "H287", "bonds_angstrom": {"Ga142": 1.662, "Ga139": 1.728}, "bond_angles_degrees": [157.9], "iao_charge": -0.18}, {"atom": "O177", "bonds_angstrom": {"Al214": 1.838, "Al255": 1.858, "Al174": 2.129}, "bond_angles_degrees": [90.3, 127.7, 137.9], "iao_charge": -0.89, "iao_charge_in_the_clean_stack": -0.92}, {"atom": "Al200", "bonds_angstrom": {"O157": 1.761, "O162": 1.784, "O278": 1.833, "O232": 1.87, "O161": 1.955}, "iao_charge": 1.31, "iao_charge_in_the_clean_stack": 1.29}], "new_bonds_angstrom": {"Ga109–Ga138": 2.73, "Ga139–H287": 1.73, "Ga141–F286": 2.2, "Ga142–F286": 2.14, "Ga142–H287": 1.66, "O155–Al228": 2.2, "Al174–O177": 2.13, "Al178–O217": 1.99, "Al214–F286": 1.93}, "broken_bonds_angstrom": {"O177–Al200": 2.93}, "largest_move_of_a_host_atom_angstrom": {"within 5 Å": 0.63, "beyond": 0.35}, "localised_orbitals": [{"eV": 1.05, "spin": "both", "filling": 1.0, "share_on_the_near_atoms": 0.63, "largest_shares": {"Ga109": 0.2, "Ga138": 0.18, "H287": 0.1, "N93": 0.08}}], "included_correction_for_periodic_images_eV": 0.07}], "hydrogen's_vibrations_in_r²SCAN": {"charge": "+3", "stretches_with_only_that_bond's_atoms_moving_per_cm": [{"bond": "O278–H287", "length_angstrom": 0.972, "with_H": {"harmonic": 3657, "anharmonic_fundamental": 3481}, "with_D": {"harmonic": 2662, "anharmonic_fundamental": 2568}}], "harmonic_modes_of_its_H_with_all_other_atoms_held_per_cm": [758, 948, 3557], "their_zero_point_energy_eV": {"H": 0.326, "D": 0.231}}, "higher_forms_with_the_passivant": {"charge +3": {"HSE06": [{"eV_higher": 0.48, "net_spin_moment_mu_B": 0, "new_bonds_angstrom": {"Ga138–F286": 2.07, "Ga142–F286": 2.05, "O155–Al213": 2.1, "O157–H287": 0.97, "Al214–O238": 1.96}}], "r²SCAN": [{"eV_higher": 0.45, "net_spin_moment_mu_B": 0, "new_bonds_angstrom": {"Ga138–F286": 2.08, "Ga142–F286": 2.06, "O155–Al213": 2.09, "O157–H287": 0.97, "Al214–O238": 1.96}}, {"eV_higher": 0.77, "net_spin_moment_mu_B": 0, "new_bonds_angstrom": {"Ga109–F286": 2.07, "N125–H287": 1.02, "Ga138–F286": 2.19, "Ga139–O151": 1.91, "Ga139–O165": 2.02, "Ga142–F286": 2.07, "O155–Al213": 2.05, "Al178–O217": 2.17, "Al196–O225": 1.78}, "broken_bonds_angstrom": {"N125–Ga139": 2.85, "O153–Al196": 3.65, "Al196–O234": 3.14, "O225–Al252": 3.05}}, {"eV_higher": 0.84, "net_spin_moment_mu_B": 0, "new_bonds_angstrom": {"Ga138–F286": 2.09, "Ga139–F286": 2.15, "O154–H287": 1.0, "O155–Al213": 2.23, "Al178–O217": 2.15}, "broken_bonds_angstrom": {"O154–Al275": 2.61, "Al182–O239": 2.58}}, {"eV_higher": 0.87, "net_spin_moment_mu_B": 0, "new_bonds_angstrom": {"Ga109–F286": 2.07, "N134–H287": 1.02, "Ga138–F286": 2.19, "Ga139–O151": 1.95, "Ga142–F286": 2.12, "O155–Al213": 2.07, "Al178–O217": 2.17, "Al196–O225": 1.77}, "broken_bonds_angstrom": {"Ga119–N134": 2.8, "O153–Al196": 3.59, "Al182–O239": 2.57, "Al196–O234": 3.14, "O225–Al252": 2.98}}, {"eV_higher": 0.94, "net_spin_moment_mu_B": 0, "new_bonds_angstrom": {"Ga109–F286": 2.11, "N125–H287": 1.02, "Ga138–F286": 2.14, "Ga139–O151": 1.98, "Ga142–F286": 2.12, "O155–Al213": 2.06, "Al178–O217": 2.14, "Al196–O225": 1.78}, "broken_bonds_angstrom": {"N125–Ga136": 2.69, "O153–Al196": 3.6, "Al182–O239": 2.56, "Al196–O234": 3.16, "O225–Al252": 3.05}}, {"eV_higher": 1.18, "net_spin_moment_mu_B": 0, "new_bonds_angstrom": {"N125–H287": 1.02, "Ga138–F286": 1.99, "Ga139–O151": 1.94, "Ga142–F286": 2.09, "Al178–O217": 2.19}, "broken_bonds_angstrom": {"N125–Ga136": 2.85, "O151–Al230": 2.37, "O225–Al252": 2.95}}, {"eV_higher": 1.24, "net_spin_moment_mu_B": 0, "new_bonds_angstrom": {"Ga138–F286": 2.01, "Ga142–F286": 2.18, "O153–H287": 0.97, "O217–Al276": 1.97}}, {"eV_higher": 1.31, "net_spin_moment_mu_B": 0, "new_bonds_angstrom": {"N125–H287": 1.02, "Ga138–F286": 2.0, "Ga139–O151": 2.06, "Ga142–F286": 2.09}, "broken_bonds_angstrom": {"N125–Ga136": 2.7}}, {"eV_higher": 1.67, "net_spin_moment_mu_B": 0, "new_bonds_angstrom": {"N129–H287": 1.03, "Ga138–F286": 2.02, "Ga142–F286": 2.18, "Al214–O238": 2.26}, "broken_bonds_angstrom": {"N129–Ga147": 2.7}}, {"eV_higher": 1.79, "net_spin_moment_mu_B": 0, "new_bonds_angstrom": {"N123–H287": 1.02, "Ga138–F286": 2.04, "Ga142–F286": 2.19}, "broken_bonds_angstrom": {"N123–Ga137": 2.89}}]}, "charge +2": {"HSE06": [{"eV_higher": 0.37, "net_spin_moment_mu_B": 1, "new_bonds_angstrom": {"Ga109–F286": 2.12, "Ga138–F286": 1.97, "Ga139–F286": 2.14, "O155–Al213": 2.09, "O157–H287": 0.97, "Al214–O238": 2.0}}], "r²SCAN": [{"eV_higher": 0.33, "net_spin_moment_mu_B": 1, "new_bonds_angstrom": {"Ga109–F286": 2.11, "Ga138–F286": 1.97, "Ga139–F286": 2.13, "O155–Al213": 2.08, "O157–H287": 0.97, "Al214–O238": 2.0}}, {"eV_higher": 0.56, "net_spin_moment_mu_B": 1, "new_bonds_angstrom": {"Ga109–F286": 2.02, "N125–H287": 1.03, "Ga138–F286": 2.11, "Ga139–O151": 2.05, "Ga139–H287": 1.91, "Ga142–F286": 2.08, "O155–Al213": 2.05, "Al196–O225": 1.78}, "broken_bonds_angstrom": {"N125–Ga139": 2.72, "O153–Al196": 3.59, "Al196–O234": 3.11, "O225–Al252": 3.06}}, {"eV_higher": 0.91, "net_spin_moment_mu_B": 1, "new_bonds_angstrom": {"N125–H287": 1.01, "Ga139–O151": 1.93, "Ga139–F286": 1.94, "Ga142–F286": 1.99, "O155–Al213": 2.04, "Al178–O217": 2.17, "Al196–O225": 1.79}, "broken_bonds_angstrom": {"N125–Ga139": 2.74, "O153–Al196": 3.53, "Al196–O234": 3.14, "O225–Al252": 3.09}}, {"eV_higher": 1.0, "net_spin_moment_mu_B": 1, "new_bonds_angstrom": {"Ga109–F286": 2.0, "N125–H287": 1.02, "Ga139–O151": 1.94, "Ga139–O165": 2.14, "Ga142–F286": 1.97, "O155–Al213": 2.1, "Al178–O217": 2.14, "Al196–O225": 1.99}, "broken_bonds_angstrom": {"N125–Ga139": 2.85, "Al196–O234": 3.08, "O225–Al252": 3.02}}, {"eV_higher": 1.16, "net_spin_moment_mu_B": 1, "new_bonds_angstrom": {"N125–H287": 1.04, "Ga138–F286": 1.95, "Ga139–O151": 2.02, "Ga142–F286": 2.06, "O155–Al213": 2.13, "Al178–O217": 2.13, "Al196–O225": 2.05}, "broken_bonds_angstrom": {"N125–Ga136": 2.74, "Al196–O234": 2.97, "O225–Al252": 3.02}}, {"eV_higher": 1.22, "net_spin_moment_mu_B": 1, "new_bonds_angstrom": {"Ga109–F286": 1.98, "Ga138–F286": 2.05, "Ga139–O151": 1.99, "Ga139–H287": 1.58, "Ga142–F286": 2.15, "O155–Al213": 2.05, "Al178–O217": 2.19, "Al196–O225": 1.78}, "broken_bonds_angstrom": {"O153–Al196": 3.65, "Al196–O234": 3.15, "O225–Al252": 3.04}}]}, "charge +1": {"HSE06": [{"eV_higher": 0.28, "net_spin_moment_mu_B": 0, "new_bonds_angstrom": {"Ga109–Ga138": 2.66, "Ga139–F286": 1.95, "Ga142–F286": 1.89, "O155–Al228": 1.91, "O278–H287": 0.97}, "broken_bonds_angstrom": {"Al228–O278": 2.39}}], "r²SCAN": [{"eV_higher": 0.08, "net_spin_moment_mu_B": 0, "new_bonds_angstrom": {"Ga109–F286": 1.97, "Ga138–F286": 1.93, "Ga139–H287": 1.78, "Ga142–H287": 1.65}}, {"eV_higher": 0.24, "net_spin_moment_mu_B": 0, "new_bonds_angstrom": {"Ga109–H287": 1.67, "Ga138–F286": 1.97, "Ga139–H287": 1.89, "Ga142–F286": 1.95, "O155–Al213": 2.19, "Al178–O217": 2.13}}, {"eV_higher": 0.35, "net_spin_moment_mu_B": 0, "new_bonds_angstrom": {"Ga109–Ga138": 2.64, "Ga139–F286": 1.95, "Ga142–F286": 1.89, "O155–Al228": 1.91, "O278–H287": 0.97}, "broken_bonds_angstrom": {"Al228–O278": 2.38}}, {"eV_higher": 0.65, "net_spin_moment_mu_B": 0, "new_bonds_angstrom": {"Ga109–Ga138": 2.68, "Ga139–F286": 1.95, "Ga142–F286": 1.89, "O155–Al213": 2.13, "O157–H287": 0.97, "Al214–O238": 1.99}}, {"eV_higher": 0.87, "net_spin_moment_mu_B": 0, "new_bonds_angstrom": {"Ga109–F286": 1.95, "Ga138–F286": 1.92, "Ga139–Ga142": 2.74, "O155–Al213": 2.1, "O157–H287": 0.97, "Al214–O238": 2.02}}, {"eV_higher": 1.04, "net_spin_moment_mu_B": 0, "new_bonds_angstrom": {"Ga109–F286": 1.95, "N125–H287": 1.03, "Ga138–F286": 2.0, "Ga139–Ga142": 2.63, "Ga139–Ga143": 2.85, "Ga139–O151": 2.09, "O155–Al213": 2.01, "Al196–O225": 1.77}, "broken_bonds_angstrom": {"N125–Ga139": 2.76, "N134–Ga139": 3.4, "O153–Al196": 3.5, "Al196–O234": 2.98, "O197–Al275": 2.48, "O225–Al252": 2.97}}, {"eV_higher": 1.1, "net_spin_moment_mu_B": 0, "new_bonds_angstrom": {"Ga109–Ga138": 2.56, "Ga139–F286": 1.97, "Ga142–F286": 1.88, "O153–H287": 0.97, "O155–Al228": 2.22, "Al174–O177": 2.13, "O217–Al276": 2.0}, "broken_bonds_angstrom": {"O177–Al200": 2.8}}, {"eV_higher": 1.65, "net_spin_moment_mu_B": 0, "new_bonds_angstrom": {"Ga109–Ga138": 2.64, "Ga139–F286": 2.01, "Ga142–F286": 1.88, "O155–Al213": 2.13, "Al174–O177": 2.12, "Al178–O217": 2.07, "O206–H287": 1.0, "O212–Al228": 2.08}, "broken_bonds_angstrom": {"O177–Al200": 2.79, "Al182–O239": 2.63}}]}, "charge 0": {"HSE06": [{"eV_higher": 0.11, "net_spin_moment_mu_B": 1, "new_bonds_angstrom": {"Ga109–H287": 1.95, "Ga138–F286": 2.0, "Ga139–H287": 1.64, "Ga142–F286": 1.93, "O155–Al213": 2.24, "Al178–O217": 2.12}}], "r²SCAN": [{"eV_higher": 0.11, "net_spin_moment_mu_B": 1, "new_bonds_angstrom": {"Ga109–H287": 1.92, "Ga138–F286": 2.01, "Ga139–H287": 1.64, "Ga142–F286": 1.92, "O155–Al213": 2.23, "Al178–O217": 2.1}}, {"eV_higher": 2.01, "net_spin_moment_mu_B": 1, "new_bonds_angstrom": {"N125–H287": 1.03, "Ga138–F286": 2.0, "Ga139–O151": 1.96, "Ga142–F286": 1.95, "O155–Al213": 2.17, "Al178–O217": 2.17}, "broken_bonds_angstrom": {"N121–Ga136": 2.41, "N125–Ga136": 3.53}}]}, "charge −1": {"HSE06": [{"eV_higher": 0.46, "net_spin_moment_mu_B": 0, "new_bonds_angstrom": {"Ga109–H287": 1.68, "Ga138–Ga139": 2.66, "Ga138–F286": 2.17, "Ga142–F286": 2.12, "Ga142–H287": 1.76, "O155–Al213": 2.18, "Al178–O217": 2.14, "Al214–F286": 1.97}, "broken_bonds_angstrom": {"Al196–O234": 2.54}}], "r²SCAN": [{"eV_higher": 0.49, "net_spin_moment_mu_B": 0, "new_bonds_angstrom": {"Ga109–H287": 1.7, "Ga138–H287": 1.71, "Ga139–Ga142": 2.67, "Ga141–F286": 2.2, "Al178–O217": 2.17, "Al214–F286": 1.94}}, {"eV_higher": 0.54, "net_spin_moment_mu_B": 0, "new_bonds_angstrom": {"Ga109–H287": 1.66, "Ga138–Ga139": 2.64, "Ga138–F286": 2.18, "Ga142–F286": 2.02, "Ga142–H287": 1.78, "Al174–O177": 2.25, "Al178–O217": 2.01, "Al214–F286": 2.03}, "broken_bonds_angstrom": {"O177–Al200": 2.78}}, {"eV_higher": 0.6, "net_spin_moment_mu_B": 0, "new_bonds_angstrom": {"Ga109–Ga142": 2.73, "Ga138–F286": 2.13, "Ga138–H287": 1.64, "Ga139–H287": 1.69, "O155–Al213": 2.16, "Al178–O217": 2.13, "Al214–F286": 1.94}, "broken_bonds_angstrom": {"Al196–O234": 2.72}}, {"eV_higher": 0.81, "net_spin_moment_mu_B": 0, "new_bonds_angstrom": {"Ga109–Ga138": 2.66, "Ga139–Ga142": 2.67, "Ga141–F286": 2.01, "O155–Al228": 2.16, "O157–H287": 0.97, "Al174–O177": 2.28, "Al178–O217": 2.04, "Al214–O238": 2.05, "Al214–F286": 1.79}, "broken_bonds_angstrom": {"O177–Al200": 3.03}}, {"eV_higher": 0.9, "net_spin_moment_mu_B": 0, "new_bonds_angstrom": {"Ga109–Ga142": 2.74, "Ga138–H287": 1.6, "Ga139–F286": 1.91, "Ga139–H287": 1.72, "Ga142–F286": 2.02}}, {"eV_higher": 1.61, "net_spin_moment_mu_B": 0, "new_bonds_angstrom": {"Ga109–Ga138": 2.55, "Ga139–Ga142": 2.67, "Ga141–F286": 2.06, "O153–H287": 0.97, "O155–Al213": 2.17, "Al174–O177": 2.09, "Al178–O217": 2.0, "Al214–F286": 1.88}, "broken_bonds_angstrom": {"O177–Al200": 2.81, "Al182–O239": 2.58}}]}}, "run_times": ["r²SCAN relaxation in our DFT code, 51 runs (285 to 286 atoms): 75 to 1,223 s each on 16 vCPUs (AMD EPYC, AMD EPYC 9755, AMD EPYC 9R45, Intel Xeon, Intel Xeon 6975P-C).", "search of the defect's forms with the learned potential PET-MAD, 6 runs (285 to 286 atoms): 237 to 589 s each on 16 vCPUs (AMD EPYC, Intel Xeon).", "r²SCAN single point with a search for lower states in our DFT code, 7 runs (285 to 286 atoms): 141 to 849 s each on 16 vCPUs (AMD EPYC, AMD EPYC 9755, Intel Xeon).", "r²SCAN rough single points on the proposed forms in our DFT code, 19 runs (285 to 286 atoms): 35 to 297 s each on 16 vCPUs (AMD EPYC, AMD EPYC 9755, Intel Xeon, Intel Xeon 6975P-C).", "relaxations with a learned potential, and not DFT, 23 runs (285 to 286 atoms): 6 to 28 s each on one shared H100.", "r²SCAN relaxation in our DFT code, 69 runs (285 to 286 atoms): 9 to 47 s each on one H100.", "HSE06 relaxation in our DFT code, 4 runs (285 to 286 atoms): 310 to 690 s each on 16 vCPUs (AMD EPYC, Intel Xeon).", "HSE06 single point with a search for lower states in our DFT code, 4 runs (285 to 286 atoms): 611 to 1,440 s each on 32 vCPUs (AMD EPYC, Intel Xeon).", "HSE06 relaxation in our DFT code, 19 runs (285 to 286 atoms): 12 to 97 s each on one H100.", "HSE06 single point with a search for lower states in our DFT code, 13 runs (285 to 286 atoms): 39 to 60 s each on one H100.", "r²SCAN single point with a search for lower states in our DFT code, 12 runs (285 to 286 atoms): 12 to 29 s each on one H100.", "HISS single point with a search for lower states in our DFT code, 10 runs (285 to 286 atoms): 55 to 99 s each on one H100.", "HISS single point with a search for lower states in our DFT code (285 atoms): 607 s on 32 vCPUs (AMD EPYC).", "TASK single point with a search for lower states in our DFT code, 10 runs (285 to 286 atoms): 13 to 24 s each on one H100.", "TASK single point with a search for lower states in our DFT code (285 atoms): 132 s on 16 vCPUs (AMD EPYC).", "r²SCAN displacements of hydrogen in our DFT code (286 atoms): 1,091 s on 16 vCPUs (AMD EPYC 9755).", "HSE06 relaxation in our DFT code (286 atoms): 382 s on 32 vCPUs (AMD EPYC)."]}